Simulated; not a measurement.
{"formula": "Sr3GeO", "space_group": "Pnma", "property": "point defect", "of": {"defect": "O vacancy"}, "method": {"name": "r²SCAN+rVV10 supercell at one k-point, searched from several starting structures in PBEsol, corrected for its size, and set against HSE06's band edges", "program": "VASP 6.6.1, with our DFT code for the band edges and the permittivity, and pydefect 0.10.1 for the correction", "known_error": "Seven anion vacancies' levels were 0.6 eV from measured ones on average; formation energies were 0.5 eV off for Schottky and Frenkel pairs, nearly all in halides, and a like calculation of neutral oxygen vacancies was 0.8 eV off."}, "notes": ["Charges from +2 to 0 were calculated, in a supercell of 60 atoms whose images lie 10.1 Å apart. There, at one mean-value k-point, away from Γ, VASP relaxed six defect structures with PBEsol, and then, with r²SCAN+rVV10, the best at each charge that the defect held. A relaxation stops, often at its first step in the second functional, once it is predicted to gain under 4 meV more in the first or 8 meV in the second, and that gain is counted. One that runs out of steps may have up to 50 meV left. The size correction (after Kumagai and Oba) uses a static permittivity of 25 to 28 by axis.", "O₂ is taken as no richer than at 1000 K and 1 bar, and all else is at 0 K."], "caution": "Some of these results are doubtful; see the notes after them.", "values": {"host_band_gap_eV": 0.73, "stable_charges": [1, 0], "further_charges_may_be_stable": true, "transition_levels": [{"charges": "+1/0", "above_valence_band_eV": 0.41, "below_conduction_band_eV": 0.32}], "formation_energy_with_fermi_level_at_valence_band_top_eV": {"+2": 1.42, "+1": 0.49, "0": 0.9}, "formation_energy_with_fermi_level_in_mid_gap_eV": 0.85, "growth_for_these_energies": {"favours_the_defect": "most", "chemical_potentials_from_elements_at_0_K_eV": {"O": -6.2}, "in_equilibrium_with": ["elemental Sr", "solid Sr₂Ge from the Materials Project"]}, "opposite_growth": {"chemical_potentials_from_elements_at_0_K_eV": {"O": -5.46}, "in_equilibrium_with": ["solid SrO from the Materials Project", "solid SrGe from the Materials Project"], "adds_to_formation_energy_eV": 0.73}, "unpaired_electrons": {"+1": 1, "0": 0}, "capture_of_a_carrier": {"charge_before": 0, "captures": "hole", "zero_phonon_line_eV": 0.41, "relaxation_energy_eV": 0.22, "mean_phonon_energy_meV": 23, "huang_rhys_factor": 9.4, "classical_barrier_to_nonradiative_capture_eV": 0.04, "emission_peak_if_radiative_eV": null, "emission_width_at_300_K_eV": null}}, "structure": {"cell": {"a": 7.109, "b": 10.06, "c": 7.109}, "sites": [["Sr", "4c", 0.0073, 0.25, 0.0575], ["Sr", "8d", 0.2234, 0.0298, 0.7231], ["Ge", "4c", 0.4804, 0.25, -0.0045], ["O", "4a", 0, 0, 0]], "relaxed_in": "r²SCAN+rVV10", "starting_structure": "a measured one from the Crystallography Open Database"}, "ground_state": {"method": "r²SCAN+rVV10", "program": "our DFT code", "energy_above_hull_meV_per_atom": 0, "magnetic_order": "none"}, "notes_on_the_results": {"notes": ["Aligned by the mean electrostatic potential, HSE06's valence-band top lies 0.15 eV below r²SCAN+rVV10's, and its conduction-band bottom 0.06 eV above r²SCAN+rVV10's, whose gap is 0.52 eV with the supercell's settings. Unless it is said below, a deep level stays put while those edges move, so its depth changes by that edge's shift.", "At a charge of +1, with one unpaired electron and 67% of the atoms' spin on six Sr, its 6 nearest Sr (at first 2.55 Å away) move about 0.1 Å outwards. At a charge of 0, its 6 nearest Sr (at first 2.55 Å away) move about 0.1 Å outwards.", "At a charge of 0 the defect can capture a hole from the valence-band top, which frees 0.41 eV. The atoms then move, by 2.4 amu^½ Å in mass-weighted distance, and give 0.22 eV to phonons, so the emission peaks at 0.19 eV. Of that relaxation, 0.09 eV is the correction for the cell's size, mostly for the ions' polarisation beyond it. The motion and its forces are only those within the cell. By the forces that set off that motion, the phonons' mean energy is 23 meV, and so the Huang–Rhys factor is 9.4. That makes the band 0.17 eV wide at half its height in the cold, and 0.26 eV at 300 K. The two states' parabolas cross 0.04 eV up, which is the classical barrier to capture without light. Any error in HSE06's gap passes into these energies. Stiff modes rule the phonons' mean energy, so the Huang–Rhys factor is a lower bound. By these energies so much of what the capture frees goes to phonons that it would hardly give light, so its peak and width are only for information. In our tests in GaN, this method's emission peaks were 0.15 to 0.9 eV too low.", "No run was made at a negative charge, since the search stops where PBEsol shows no level of the defect's own for more electrons, so such a state isn't ruled out.", "At a charge of +2, where it isn't stable, the last carriers may be the band's own, which only so small a cell holds near the defect.", "The remaining notes are on the crystal's structure and ground state.", "At its size, the gap in r²SCAN+rVV10 is typically 20 to 40% too narrow, by our tests, and can be under half the real one."]}, "run_times": {"this_property": ["Our DFT code, r²SCAN single point, 2 runs (20 atoms): 15 s (24 k-points) and 24 s (72 k-points) on 4 vCPUs (AMD EPYC).", "Our DFT code, r²SCAN single point with band energies (20 atoms, 54 k-points, bands at 74 k-points): 22 s on 16 vCPUs (AMD EPYC).", "Our DFT code, r²SCAN single point with band energies, 2 runs (20 atoms): 18 s (32 k-points, bands at 4 k-points) and 21 s (54 k-points, bands at 5 k-points) on 4 vCPUs (AMD EPYC).", "Our DFT code, HSE06 single point (20 atoms, 32 k-points): 92 s on 32 vCPUs (AMD EPYC).", "Our DFT code, r²SCAN DFPT Γ-point phonons, permittivity and Born charges with their ground state (20 atoms, 72 k-points): 42 min on 16 vCPUs (AMD EPYC).", "Our DFT code, r²SCAN DFPT permittivity and Born charges with their ground state (20 atoms, 294 k-points, further k-points of its own for the field's response): 8.3 min on 16 vCPUs (AMD EPYC).", "pydefect, finite-size charge corrections, 8 runs: 1 to 3 s each on 4 vCPUs, summing to 19 s.", "Its runs, timed or not, include those on the perfect crystal, and any on an element, but not those behind its hull of competing phases."]}}